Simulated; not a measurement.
{"formula": "Mg3HgS4", "space_group": "P-43m", "property": "Seebeck coefficient against doping and temperature", "of": {"carriers": "electrons"}, "method": {"name": "Boltzmann equation at a constant relaxation time, on HSE06's bands with spin–orbit coupling, as our own script fitted them to its levels and r²SCAN's", "program": "The DFT code and BoltzTraP2 26.3.1", "known_error": "In our only tests with gaps over 1 eV in r²SCAN, on three oxides and TiCoSb, whose gaps reach 2.2 eV, it fell short of all 14 measured coefficients, typically by a third."}, "notes": ["BoltzTraP2 interpolated the bands from 132 k-points that symmetry leaves distinct, and misses further points near the edges by about 1 meV.", "Each mass is that of one parabolic band with as many electrons and the same conductivity or Seebeck coefficient.", "While one sign of carrier conducts, the coefficient depends on how the relaxation time changes with energy, and not on its length. The second set of values has scattering in proportion to the density of states, which in doped crystals missed measurements by more, nearly always falling short, and sometimes had the wrong sign.", "The highest power factor is sought among the dopings of 10¹⁷ to 10²¹ per cm³ that give the coefficient the carriers' own sign, and leave the Fermi level within 0.5 eV of the gap.", "Doping only moves the Fermi level in the static crystal's bands, which is crude at 10²¹ per cm³. Phonon drag and polarons are left out, and whether the crystal can be so doped or so heated isn't calculated.", "The remaining notes are on the crystal's structure and ground state.", "The gap in r²SCAN is typically 20 to 30% too narrow, by our tests."], "caution": "Some of these results are doubtful; see the notes after them.", "values": {"net_doping_per_cm3": [1e+18, 1e+19, 1e+20, 1e+21], "seebeck_coefficient_microvolt_per_K": {"300 K": [-307, -131, -35, null], "600 K": [-397, -208, -69, null], "900 K": [-452, -259, -101, null]}, "seebeck_coefficient_with_scattering_by_density_of_states_microvolt_per_K": {"300 K": [-257, -93, -16, null], "600 K": [-345, -160, -34, null], "900 K": [-396, -205, -53, null]}, "conductivity_over_relaxation_time_1e18_per_ohm_m_s": {"300 K": [0.12, 1.1, 9.7, null], "600 K": [0.11, 1.1, 9.5, null], "900 K": [0.11, 1.0, 9.2, null]}, "fermi_level_above_the_conduction_band_bottom_eV": {"300 K": [-0.02, 0.06, 0.3, null], "600 K": [-0.11, 0.03, 0.29, null], "900 K": [-0.21, -0.02, 0.28, null]}, "conductivity_mass_in_electron_masses": {"300 K": [0.24, 0.25, 0.29, null], "600 K": [0.25, 0.26, 0.3, null], "900 K": [0.27, 0.27, 0.31, null]}, "seebeck_mass_in_electron_masses": {"300 K": [0.23, 0.23, 0.25, null], "600 K": [0.24, 0.24, 0.25, null], "900 K": [0.24, 0.24, 0.26, null]}, "highest_power_factor_over_relaxation_time_1e10_W_per_m_K2_s": {"300 K": 2.0, "600 K": 5.4, "900 K": 9.7}, "doping_at_that_power_factor_per_cm3": {"300 K": 1e+19, "600 K": 3e+19, "900 K": 6e+19}, "seebeck_coefficient_at_that_power_factor_microvolt_per_K": {"300 K": -133, "600 K": -134, "900 K": -133}, "gap_of_these_bands_eV": 2.95}, "structure": {"cell": {"a": 5.724}, "sites": [["Mg", "3c", 0, 0.5, 0.5], ["Hg", "1a", 0, 0, 0], ["S", "4e", 0.2587, 0.2587, 0.2587]], "relaxed_in": "r²SCAN", "starting_structure": "a calculated one, made by putting other elements into a structure from the Materials Project or the Crystallography Open Database and relaxing it with the learned potential PET-OMat"}, "ground_state": {"method": "r²SCAN", "program": "dft", "energy_above_hull_meV_per_atom": 34, "magnetic_order": "none"}, "notes_on_the_results": {"notes": ["The bands are r²SCAN's, corrected by a fit to HSE06's own levels at 49 k-points. Near the edges the fit misses a point that is left out of it by about 1 meV, on average.", "The bands have a gap of 2.95 eV, against a gap of 2.38 eV in r²SCAN with spin–orbit coupling.", "Within 0.3 eV of their bottom, the conduction bands have minima at Γ (one valley).", "A null Seebeck coefficient at one doping is where the Fermi level would lie over 0.5 eV beyond the gap, which wasn't calculated."]}, "run_times": {"this_property": ["r²SCAN+SOC single point with band energies, 3 runs (8 atoms, 54 k-points): from 16 s (bands at 4 k-points) to 25 s (bands at 19 k-points) on 4 vCPUs (Intel Xeon), summing to 62 s.", "r²SCAN+SOC single point with band energies, 2 runs (8 atoms, 54 k-points): 16 s (bands at 59 k-points) and 20 s (bands at 79 k-points) on 16 vCPUs (Intel Xeon).", "Gaussian-process model of a hybrid's correction to the bands, 3 runs: 1 to 3 s each on 4 vCPUs (AMD EPYC), summing to 6 s.", "HSE06+SOC single point with band energies, 2 runs (8 atoms, 3×3×3 k-mesh, light settings): 69 s (bands at 20 k-points) and 92 s (bands at 25 k-points) on 16 vCPUs (Intel Xeon).", "BoltzTraP2, band interpolation and Boltzmann transport (8 atoms, 18 bands, 132 irreducible k-points): 8 s on 4 vCPUs (AMD EPYC).", "BoltzTraP2, band interpolation and search for valleys (8 atoms, 18 bands, 132 irreducible k-points): 3 s on 4 vCPUs (AMD EPYC).", "Together these used 58 vCPU-minutes."]}}